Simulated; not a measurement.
{"material": "amorphous Al₇₄Hf₂₆ oxide", "nominal_atomic_percent": {"Al": 28.14, "Hf": 9.89, "O": 61.98}, "how_its_cells_were_made": "The learned potential PET-MAD-S 1.6 cooled 6 melts of about 100 atoms (starting temperature 3600 to 4300 K) at 80 to 96 K/ps, with its pressure corrected to DFT's, to 45% of their starting temperature, and then to 300 K in a few ps. VASP, in r²SCAN+rVV10 without spin, then relaxed each glass's atoms and volume at 0 K. Springs kept the hot anions from pairing. So fast a quench leaves more disorder than a real glass has, and the composition may really crystallise or unmix.", "cell": "Number 4 of 6. One cell's values scatter about the glass's.", "atoms_in_the_cell": {"Al": 28, "Hf": 10, "O": 62}, "structure": {"method": "A learned potential's quench, last relaxed in r²SCAN+rVV10 by our DFT code.", "cubic_cell_side_angstrom": 10.342, "positions_angstrom": {"Al": [[0.16, 0.93, 10.16], [5.03, 1.67, 5.0], [7.76, 0.25, 0.37], [2.62, 9.91, 0.21], [4.39, 4.73, 2.09], [1.37, 0.51, 7.27], [6.52, 1.27, 7.8], [4.72, 3.63, 9.24], [4.58, 4.83, 5.49], [5.99, 9.48, 6.07], [2.56, 6.69, 4.09], [2.56, 3.12, 6.36], [7.52, 3.54, 4.4], [3.5, 8.34, 6.7], [3.4, 1.41, 8.81], [0.72, 8.09, 6.1], [4.06, 9.29, 3.58], [8.53, 9.45, 8.12], [9.48, 2.98, 7.04], [2.21, 6.08, 7.43], [5.34, 9.26, 9.17], [6.84, 4.76, 0.89], [7.53, 4.03, 8.69], [9.88, 6.76, 3.47], [9.38, 6.2, 7.89], [1.33, 3.69, 9.01], [7.65, 1.42, 2.84], [8.64, 9.4, 5.37]], "Hf": [[6.14, 6.66, 7.98], [10.09, 9.61, 2.45], [6.45, 6.73, 4.2], [1.78, 4.03, 3.03], [4.28, 7.6, 1.39], [8.34, 7.26, 0.35], [1.3, 6.51, 0.39], [0.12, 1.74, 4.51], [4.5, 1.43, 1.77], [9.4, 3.56, 1.22]], "O": [[1.89, 9.28, 6.76], [9.93, 6.88, 9.56], [7.09, 5.8, 9.74], [5.19, 3.88, 0.62], [4.24, 3.09, 5.51], [1.03, 5.83, 3.77], [2.5, 8.09, 0.28], [0.99, 0.21, 3.69], [3.17, 1.36, 0.37], [9.12, 0.16, 9.4], [0.95, 10.16, 0.98], [6.48, 0.96, 1.56], [6.59, 1.97, 4.22], [2.83, 8.06, 3.1], [5.45, 7.84, 10.16], [10.27, 1.21, 6.49], [4.25, 0.74, 3.69], [3.06, 4.82, 6.57], [5.85, 5.78, 2.11], [10.23, 7.52, 1.85], [7.97, 3.21, 2.7], [4.38, 9.06, 5.32], [5.48, 8.62, 7.53], [8.21, 9.07, 1.28], [5.47, 0.8, 6.42], [3.68, 5.33, 3.87], [7.62, 10.24, 6.81], [8.51, 5.43, 1.35], [0.49, 6.54, 6.98], [10.05, 8.3, 4.45], [0.79, 4.75, 1.31], [0.23, 2.71, 10.05], [6.22, 4.65, 4.62], [9.04, 1.14, 1.42], [3.77, 9.97, 9.09], [5.3, 6.45, 5.96], [8.73, 0.32, 3.93], [7.75, 8.09, 8.91], [2.81, 1.49, 7.05], [7.82, 6.34, 7.06], [1.47, 0.59, 9.01], [2.36, 7.25, 5.68], [0.23, 2.82, 2.77], [5.78, 4.55, 8.17], [8.31, 6.24, 3.87], [7.7, 3.38, 0.01], [3.02, 3.25, 9.05], [5.14, 2.02, 8.71], [1.65, 5.42, 9.08], [3.5, 7.13, 7.98], [9.62, 8.87, 6.83], [9.0, 3.21, 5.31], [7.12, 8.55, 5.03], [5.39, 8.12, 3.04], [3.18, 5.83, 1.35], [7.78, 2.52, 7.7], [6.64, 0.11, 9.28], [9.18, 4.46, 8.18], [3.98, 9.73, 1.59], [0.92, 3.35, 7.34], [3.55, 3.19, 2.47], [1.68, 2.99, 4.79]]}}, "density": {"method": "The volume that VASP's r²SCAN+rVV10 gave after the learned potential's quench.", "known_error": "It was 4% from the measured density (root mean square) in 45 oxide glasses and dense films.", "g_per_cm3": 5.3}, "thermal_conductivity": {"method": "Calculated by the harmonic theory of Allen and Feldman, in r²SCAN+rVV10 without spin, by our plane-wave PAW DFT code. That relaxed the cell's atoms again at its volume, to 0.003 eV/Å, and found its force constants by perturbation theory, at 500 eV and Γ. They were interpolated to 4×4×4 wavevectors, with the long-ranged forces of the Born charges. A mode's diffusivity sums its couplings to the others by the heat flux, and we gave that sum's delta function a Gaussian's standard deviation of 1.4 meV, which is four spacings of the lower half of the modes. The modes have Bose–Einstein statistics, and the structure is frozen at every temperature. Anharmonicity, the long free paths of sound waves, any electrons' heat and a film's interfaces are left out.", "known_error": "It usually reads low, and it failed its check on films. For about 55 bulk oxide glasses at room temperature, it gave a median 0.8 of the measured value, and 0.65 to 1.1 for eight in ten. About a quarter of those were measured as diffusivities, which we multiplied by our own heat capacities. For 19 oxide and nitride films the median was 0.8 too, but that range was 0.5 to 1.6, and it predicted the changes between one laboratory's films no better than assuming none. In–Zn and In–Ga–Zn oxides read 0.45 to 0.75, and no oxide of Hf or Zr could be checked. Other temperatures are nearly unchecked, and the cold values can be much lower still, as Si₃N₄'s was at 100 K.", "at_300_k_w_per_m_k": 1.11, "along_x_y_and_z_at_300_k_w_per_m_k": [1.2, 1.09, 1.04], "by_temperature_w_per_m_k": {"100 K": 0.414, "150 K": 0.655, "200 K": 0.849, "250 K": 0.997, "300 K": 1.11, "400 K": 1.25, "500 K": 1.33, "600 K": 1.38}}, "dielectric_response": {"method": "Perturbation theory in r²SCAN+rVV10 by our DFT code, on a shifted 2×2×2 mesh, with the ions' part from the harmonic modes at Γ. One soft mode can dominate that part in a cell.", "known_error": "These weren't themselves checked against measurements. In 356 oxide cells both constants were a median 2% above those of a method in VASP, whose static constant erred by about 25% against measured oxides. That one was 1.6 to 1.8 times too high for five of nine films with much La or Zr, and only 0.4 to 0.6 of the four highest measured constants, those of Nb₂O₅, SrTa₂O₆, LaLuO₃ and a bismuth borate.", "electronic_dielectric_constant": 3.3, "static_dielectric_constant": 11.3, "mean_born_charges_e": {"Al": 2.87, "Hf": 4.58, "O": -2.04}}, "run_times": ["r²SCAN+rVV10 relaxation, perturbation theory with a field and Allen–Feldman sums in our DFT code (100 atoms): 405 s on 16 vCPUs (AMD EPYC)."]}